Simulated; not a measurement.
{"series": "Quadrupole couplings: pairs of H in oxygen vacancies in amorphous In–Ga–Zn oxides with In:Ga = 1:1", "what_changes": "Zn's share of the cations, and the rate of cooling where the members' names differ in it", "about": "These values are gathered from the members' own records, and the series may have further members that aren't given here. A pair of members is compared in the methods that have both. The methods disagree on it if two put it in opposite orders, each by more than any stated margin, and it's otherwise too close to tell if one is within that margin. Signs are counted likewise. A percentage is null where the mean size is within the margin. Agreement between methods doesn't show that they're right.", "quantities": [{"quantity": "the mean over a film of the size of ²H's C_Q at a hydroxyl's H at charge +2, in MHz", "methods_and_checks": ["Plane-wave PAW DFT in VASP 6.6.1, with the potentials In_d, Ga_d_GW, Zn, O and H, at 450 eV, in a periodic amorphous cell of about 72 metal atoms, made self-consistent at the one k-point (¼, ¼, ¼). Each run begins with a rough one in PBEsol, which in a charged cell gives a BRMIX warning, as it starts from neutral atoms. Every run is a single point at a structure that r²SCAN relaxed in our DFT code, in a cell that a learned potential had quenched. A defect's structure is a minimum from a search about one site. It needn't be the lowest there, nor its charge the stable one. The cell has one defect for about 100 O, and a uniform background cancels any charge. Its O are matched to the perfect film's by the least movement, which also names any vacant site, and a distance from the defect is from the nearest of that site and its H. r²SCAN and LAK are meta-GGAs, and HSE06 is a screened hybrid. A quadrupole coupling, as NMR sees it, is C_Q = eQV_zz/h, where V_zz is the largest principal value in size of the electric field gradient at the nucleus, with the atoms at rest and no spin. η is that tensor's asymmetry, from 0 to 1, and near 1 the sign of C_Q means little. Q is 2.85783 for ²H, −25.58 for ¹⁷O, 772 for ¹¹⁵In, 107 for ⁷¹Ga and 122 for ⁶⁷Zn, in mb (Pyykkö, Mol. Phys. 116, 1328, 2018), the last good to 8%. The cores are frozen, so their polarisation is left out. The atoms described are any H, any hydroxyl's O, the nearest metal to any H on metal and, where electrons are trapped, the nearby metal or pair of metals whose spheres gain most s electrons in r²SCAN. Beside an H, those must also match the metals that hold the electrons in our DFT code. If that leaves no O or no metal, the most changed one is added, which is that within 4 Å whose 1s level the defect moves most, up or down. In, Ga and Zn count as bonded to O within 2.65, 2.35 and 2.5 Å, and to H within 2.45, 2.2 and 2.25, and H to O within 1.3. Against PySCF's r²SCAN with all electrons in 11 small molecules, the gradients at In, Ga and Zn were on average 10 to 12% too small with the usual potentials, and 2 to 4% with semicore ones, which free the next s and p shells. With either they were about 4% too small at O, and 3% too large at H. In four cells of amorphous InGaZnO₄, semicore potentials raised In's by 10%, Ga's by 9% and Zn's by 4%. No value here is corrected for that. In five defects' cells with the usual potentials, a cutoff of 600 eV or four k-points moved an element's in r²SCAN by under 1% on average. No larger cell was tried, and no second code has repeated a film. Against seven measured couplings of Zn, Ga and O in crystalline oxides and hydroxides, r²SCAN's median miss was 20%, which misses our bar of 15%, LAK's 20% and HSE06's 18%. r²SCAN's were 20 to 26% too small at three Ga, 43% at the one Zn, and up to 17% too large at three O. With semicore potentials, which we tried afterwards, its median miss was 18%. We found none at In or H, or in a film. Sites with no such form, which can be most of them, give no value. Two sites that lead to one form count once, and a quantity is over those that have it in all its methods. The methods share their atoms, so they can agree on a difference that is only the sample's scatter."], "members": [{"member": "In:Ga:Zn = 1:1:0, cooled at 10 K/ps", "note": "Over 8 values, with a standard error of about 0.012. In 1, the form relaxes to another structure in HSE06.", "r²SCAN": 0.241, "LAK": 0.24, "HSE06": 0.242}, {"member": "In:Ga:Zn = 1:1:1, cooled at 10 K/ps", "note": "Over 15 values, with a standard error of about 0.017. In 2, the form leaves a lasting rearrangement of the film. In 1, the form relaxes to another structure in HSE06.", "r²SCAN": 0.219, "LAK": 0.217, "HSE06": 0.22}, {"member": "In:Ga:Zn = 1:1:2, cooled at 30 K/ps", "note": "Over 8 values, with a standard error of about 0.015. In 1, the form leaves a lasting rearrangement of the film.", "r²SCAN": 0.258, "LAK": 0.258, "HSE06": 0.26}, {"member": "In:Ga:Zn = 1:1:4, cooled at 10 K/ps", "note": "Over 6 values, with a standard error of about 0.010. In 1, the form relaxes to another structure in HSE06.", "r²SCAN": 0.263, "LAK": 0.262, "HSE06": 0.264}], "agreement": {"margin": 0.024, "all methods": {"on_each_member's_sign": {"agree": 4, "disagree": 0}, "on_each_pair's_order": {"agree": 2, "disagree": 0, "too_close_to_tell": 4}}, "LAK against r²SCAN": {"on_each_member's_sign": {"agree": 4, "disagree": 0}, "on_each_pair's_order": {"agree": 2, "disagree": 0, "too_close_to_tell": 4}, "mean_difference": -0.001, "mean_absolute_difference_as_percent_of_the_mean_size": 0.4, "mean_absolute_difference_in_changes_between_members_as_percent_of_their_mean_size": 4.0}, "HSE06 against r²SCAN": {"on_each_member's_sign": {"agree": 4, "disagree": 0}, "on_each_pair's_order": {"agree": 2, "disagree": 0, "too_close_to_tell": 4}, "mean_difference": 0.00125, "mean_absolute_difference_as_percent_of_the_mean_size": 0.5, "mean_absolute_difference_in_changes_between_members_as_percent_of_their_mean_size": 2.0}}}, {"quantity": "the mean over a film of the size of ²H's C_Q at an H on metal at charge +2, in MHz", "methods_and_checks": ["Plane-wave PAW DFT in VASP 6.6.1, with the potentials In_d, Ga_d_GW, Zn, O and H, at 450 eV, in a periodic amorphous cell of about 72 metal atoms, made self-consistent at the one k-point (¼, ¼, ¼). Each run begins with a rough one in PBEsol, which in a charged cell gives a BRMIX warning, as it starts from neutral atoms. Every run is a single point at a structure that r²SCAN relaxed in our DFT code, in a cell that a learned potential had quenched. A defect's structure is a minimum from a search about one site. It needn't be the lowest there, nor its charge the stable one. The cell has one defect for about 100 O, and a uniform background cancels any charge. Its O are matched to the perfect film's by the least movement, which also names any vacant site, and a distance from the defect is from the nearest of that site and its H. r²SCAN and LAK are meta-GGAs, and HSE06 is a screened hybrid. A quadrupole coupling, as NMR sees it, is C_Q = eQV_zz/h, where V_zz is the largest principal value in size of the electric field gradient at the nucleus, with the atoms at rest and no spin. η is that tensor's asymmetry, from 0 to 1, and near 1 the sign of C_Q means little. Q is 2.85783 for ²H, −25.58 for ¹⁷O, 772 for ¹¹⁵In, 107 for ⁷¹Ga and 122 for ⁶⁷Zn, in mb (Pyykkö, Mol. Phys. 116, 1328, 2018), the last good to 8%. The cores are frozen, so their polarisation is left out. The atoms described are any H, any hydroxyl's O, the nearest metal to any H on metal and, where electrons are trapped, the nearby metal or pair of metals whose spheres gain most s electrons in r²SCAN. Beside an H, those must also match the metals that hold the electrons in our DFT code. If that leaves no O or no metal, the most changed one is added, which is that within 4 Å whose 1s level the defect moves most, up or down. In, Ga and Zn count as bonded to O within 2.65, 2.35 and 2.5 Å, and to H within 2.45, 2.2 and 2.25, and H to O within 1.3. Against PySCF's r²SCAN with all electrons in 11 small molecules, the gradients at In, Ga and Zn were on average 10 to 12% too small with the usual potentials, and 2 to 4% with semicore ones, which free the next s and p shells. With either they were about 4% too small at O, and 3% too large at H. In four cells of amorphous InGaZnO₄, semicore potentials raised In's by 10%, Ga's by 9% and Zn's by 4%. No value here is corrected for that. In five defects' cells with the usual potentials, a cutoff of 600 eV or four k-points moved an element's in r²SCAN by under 1% on average. No larger cell was tried, and no second code has repeated a film. Against seven measured couplings of Zn, Ga and O in crystalline oxides and hydroxides, r²SCAN's median miss was 20%, which misses our bar of 15%, LAK's 20% and HSE06's 18%. r²SCAN's were 20 to 26% too small at three Ga, 43% at the one Zn, and up to 17% too large at three O. With semicore potentials, which we tried afterwards, its median miss was 18%. We found none at In or H, or in a film. Sites with no such form, which can be most of them, give no value. Two sites that lead to one form count once, and a quantity is over those that have it in all its methods. The methods share their atoms, so they can agree on a difference that is only the sample's scatter."], "members": [{"member": "In:Ga:Zn = 1:1:0, cooled at 10 K/ps", "note": "Over 8 values, with a standard error of about 0.003. In 1, the form relaxes to another structure in HSE06.", "r²SCAN": 0.072, "LAK": 0.075, "HSE06": 0.074}, {"member": "In:Ga:Zn = 1:1:1, cooled at 10 K/ps", "note": "Over 15 values, with a standard error of about 0.003. In 2, the form leaves a lasting rearrangement of the film. In 1, the form relaxes to another structure in HSE06.", "r²SCAN": 0.053, "LAK": 0.055, "HSE06": 0.055}, {"member": "In:Ga:Zn = 1:1:2, cooled at 30 K/ps", "note": "Over 8 values, with a standard error of about 0.004. In 1, the form leaves a lasting rearrangement of the film.", "r²SCAN": 0.047, "LAK": 0.049, "HSE06": 0.049}, {"member": "In:Ga:Zn = 1:1:4, cooled at 10 K/ps", "note": "Over 6 values, with a standard error of about 0.004. In 1, the form relaxes to another structure in HSE06.", "r²SCAN": 0.05, "LAK": 0.051, "HSE06": 0.052}], "agreement": {"margin": 0.006, "all methods": {"on_each_member's_sign": {"agree": 4, "disagree": 0}, "on_each_pair's_order": {"agree": 3, "disagree": 0, "too_close_to_tell": 3}}, "LAK against r²SCAN": {"on_each_member's_sign": {"agree": 4, "disagree": 0}, "on_each_pair's_order": {"agree": 3, "disagree": 0, "too_close_to_tell": 3}, "mean_difference": 0.002, "mean_absolute_difference_as_percent_of_the_mean_size": 3.6, "mean_absolute_difference_in_changes_between_members_as_percent_of_their_mean_size": 7.7}, "HSE06 against r²SCAN": {"on_each_member's_sign": {"agree": 4, "disagree": 0}, "on_each_pair's_order": {"agree": 3, "disagree": 0, "too_close_to_tell": 3}, "mean_difference": 0.002, "mean_absolute_difference_as_percent_of_the_mean_size": 3.6, "mean_absolute_difference_in_changes_between_members_as_percent_of_their_mean_size": 0.0}}}, {"quantity": "the mean over a film of the size of ²H's C_Q at an H on metal at charge 0, in MHz", "methods_and_checks": ["Plane-wave PAW DFT in VASP 6.6.1, with the potentials In_d, Ga_d_GW, Zn, O and H, at 450 eV, in a periodic amorphous cell of about 72 metal atoms, made self-consistent at the one k-point (¼, ¼, ¼). Each run begins with a rough one in PBEsol, which in a charged cell gives a BRMIX warning, as it starts from neutral atoms. Every run is a single point at a structure that r²SCAN relaxed in our DFT code, in a cell that a learned potential had quenched. A defect's structure is a minimum from a search about one site. It needn't be the lowest there, nor its charge the stable one. The cell has one defect for about 100 O, and a uniform background cancels any charge. Its O are matched to the perfect film's by the least movement, which also names any vacant site, and a distance from the defect is from the nearest of that site and its H. r²SCAN and LAK are meta-GGAs, and HSE06 is a screened hybrid. A quadrupole coupling, as NMR sees it, is C_Q = eQV_zz/h, where V_zz is the largest principal value in size of the electric field gradient at the nucleus, with the atoms at rest and no spin. η is that tensor's asymmetry, from 0 to 1, and near 1 the sign of C_Q means little. Q is 2.85783 for ²H, −25.58 for ¹⁷O, 772 for ¹¹⁵In, 107 for ⁷¹Ga and 122 for ⁶⁷Zn, in mb (Pyykkö, Mol. Phys. 116, 1328, 2018), the last good to 8%. The cores are frozen, so their polarisation is left out. The atoms described are any H, any hydroxyl's O, the nearest metal to any H on metal and, where electrons are trapped, the nearby metal or pair of metals whose spheres gain most s electrons in r²SCAN. Beside an H, those must also match the metals that hold the electrons in our DFT code. If that leaves no O or no metal, the most changed one is added, which is that within 4 Å whose 1s level the defect moves most, up or down. In, Ga and Zn count as bonded to O within 2.65, 2.35 and 2.5 Å, and to H within 2.45, 2.2 and 2.25, and H to O within 1.3. Against PySCF's r²SCAN with all electrons in 11 small molecules, the gradients at In, Ga and Zn were on average 10 to 12% too small with the usual potentials, and 2 to 4% with semicore ones, which free the next s and p shells. With either they were about 4% too small at O, and 3% too large at H. In four cells of amorphous InGaZnO₄, semicore potentials raised In's by 10%, Ga's by 9% and Zn's by 4%. No value here is corrected for that. In five defects' cells with the usual potentials, a cutoff of 600 eV or four k-points moved an element's in r²SCAN by under 1% on average. No larger cell was tried, and no second code has repeated a film. Against seven measured couplings of Zn, Ga and O in crystalline oxides and hydroxides, r²SCAN's median miss was 20%, which misses our bar of 15%, LAK's 20% and HSE06's 18%. r²SCAN's were 20 to 26% too small at three Ga, 43% at the one Zn, and up to 17% too large at three O. With semicore potentials, which we tried afterwards, its median miss was 18%. We found none at In or H, or in a film. Sites with no such form, which can be most of them, give no value. Two sites that lead to one form count once, and a quantity is over those that have it in all its methods. The methods share their atoms, so they can agree on a difference that is only the sample's scatter."], "members": [{"member": "In:Ga:Zn = 1:1:0, cooled at 10 K/ps", "note": "Over 16 values, with a standard error of about 0.005. In 4, the form leaves a lasting rearrangement of the film.", "r²SCAN": 0.063, "LAK": 0.065, "HSE06": 0.065}, {"member": "In:Ga:Zn = 1:1:1, cooled at 10 K/ps", "note": "Over 30 values, with a standard error of about 0.004. In 12, the form leaves a lasting rearrangement of the film. In 2, the form relaxes to another structure in HSE06.", "r²SCAN": 0.063, "LAK": 0.065, "HSE06": 0.065}, {"member": "In:Ga:Zn = 1:1:2, cooled at 30 K/ps", "note": "Over 16 values, with a standard error of about 0.003. In 4, the form leaves a lasting rearrangement of the film.", "r²SCAN": 0.065, "LAK": 0.067, "HSE06": 0.066}, {"member": "In:Ga:Zn = 1:1:4, cooled at 10 K/ps", "note": "Over 12 values, with a standard error of about 0.004. In 4, the form leaves a lasting rearrangement of the film.", "r²SCAN": 0.06, "LAK": 0.062, "HSE06": 0.062}], "agreement": {"margin": 0.007, "all methods": {"on_each_member's_sign": {"agree": 4, "disagree": 0}, "on_each_pair's_order": {"agree": 0, "disagree": 0, "too_close_to_tell": 6}}, "LAK against r²SCAN": {"on_each_member's_sign": {"agree": 4, "disagree": 0}, "on_each_pair's_order": {"agree": 0, "disagree": 0, "too_close_to_tell": 6}, "mean_difference": 0.002, "mean_absolute_difference_as_percent_of_the_mean_size": 3.2, "mean_absolute_difference_in_changes_between_members_as_percent_of_their_mean_size": null}, "HSE06 against r²SCAN": {"on_each_member's_sign": {"agree": 4, "disagree": 0}, "on_each_pair's_order": {"agree": 0, "disagree": 0, "too_close_to_tell": 6}, "mean_difference": 0.00175, "mean_absolute_difference_as_percent_of_the_mean_size": 2.8, "mean_absolute_difference_in_changes_between_members_as_percent_of_their_mean_size": null}}}, {"quantity": "the mean over a film of the size of ¹¹⁵In's C_Q at the nearest metal to an H on metal at charge 0, in MHz", "methods_and_checks": ["Plane-wave PAW DFT in VASP 6.6.1, with the potentials In_d, Ga_d_GW, Zn, O and H, at 450 eV, in a periodic amorphous cell of about 72 metal atoms, made self-consistent at the one k-point (¼, ¼, ¼). Each run begins with a rough one in PBEsol, which in a charged cell gives a BRMIX warning, as it starts from neutral atoms. Every run is a single point at a structure that r²SCAN relaxed in our DFT code, in a cell that a learned potential had quenched. A defect's structure is a minimum from a search about one site. It needn't be the lowest there, nor its charge the stable one. The cell has one defect for about 100 O, and a uniform background cancels any charge. Its O are matched to the perfect film's by the least movement, which also names any vacant site, and a distance from the defect is from the nearest of that site and its H. r²SCAN and LAK are meta-GGAs, and HSE06 is a screened hybrid. A quadrupole coupling, as NMR sees it, is C_Q = eQV_zz/h, where V_zz is the largest principal value in size of the electric field gradient at the nucleus, with the atoms at rest and no spin. η is that tensor's asymmetry, from 0 to 1, and near 1 the sign of C_Q means little. Q is 2.85783 for ²H, −25.58 for ¹⁷O, 772 for ¹¹⁵In, 107 for ⁷¹Ga and 122 for ⁶⁷Zn, in mb (Pyykkö, Mol. Phys. 116, 1328, 2018), the last good to 8%. The cores are frozen, so their polarisation is left out. The atoms described are any H, any hydroxyl's O, the nearest metal to any H on metal and, where electrons are trapped, the nearby metal or pair of metals whose spheres gain most s electrons in r²SCAN. Beside an H, those must also match the metals that hold the electrons in our DFT code. If that leaves no O or no metal, the most changed one is added, which is that within 4 Å whose 1s level the defect moves most, up or down. In, Ga and Zn count as bonded to O within 2.65, 2.35 and 2.5 Å, and to H within 2.45, 2.2 and 2.25, and H to O within 1.3. Against PySCF's r²SCAN with all electrons in 11 small molecules, the gradients at In, Ga and Zn were on average 10 to 12% too small with the usual potentials, and 2 to 4% with semicore ones, which free the next s and p shells. With either they were about 4% too small at O, and 3% too large at H. In four cells of amorphous InGaZnO₄, semicore potentials raised In's by 10%, Ga's by 9% and Zn's by 4%. No value here is corrected for that. In five defects' cells with the usual potentials, a cutoff of 600 eV or four k-points moved an element's in r²SCAN by under 1% on average. No larger cell was tried, and no second code has repeated a film. Against seven measured couplings of Zn, Ga and O in crystalline oxides and hydroxides, r²SCAN's median miss was 20%, which misses our bar of 15%, LAK's 20% and HSE06's 18%. r²SCAN's were 20 to 26% too small at three Ga, 43% at the one Zn, and up to 17% too large at three O. With semicore potentials, which we tried afterwards, its median miss was 18%. We found none at In or H, or in a film. Sites with no such form, which can be most of them, give no value. Two sites that lead to one form count once, and a quantity is over those that have it in all its methods. The methods share their atoms, so they can agree on a difference that is only the sample's scatter."], "members": [{"member": "In:Ga:Zn = 1:1:0, cooled at 10 K/ps", "note": "Over 7 values, with a standard error of about 37. In 1, the form leaves a lasting rearrangement of the film.", "r²SCAN": 266.0, "LAK": 263.0, "HSE06": 278.0}, {"member": "In:Ga:Zn = 1:1:1, cooled at 10 K/ps", "note": "Over 8 values, with a standard error of about 48. In 4, the form leaves a lasting rearrangement of the film.", "r²SCAN": 343.0, "LAK": 339.0, "HSE06": 358.0}, {"member": "In:Ga:Zn = 1:1:2, cooled at 30 K/ps", "note": "Over 7 values, with a standard error of about 43. In 2, the form leaves a lasting rearrangement of the film.", "r²SCAN": 336.0, "LAK": 333.0, "HSE06": 352.0}], "agreement": {"margin": 68.0, "all methods": {"on_each_member's_sign": {"agree": 3, "disagree": 0}, "on_each_pair's_order": {"agree": 2, "disagree": 0, "too_close_to_tell": 1}}, "LAK against r²SCAN": {"on_each_member's_sign": {"agree": 3, "disagree": 0}, "on_each_pair's_order": {"agree": 2, "disagree": 0, "too_close_to_tell": 1}, "mean_difference": -3.33, "mean_absolute_difference_as_percent_of_the_mean_size": 1.1, "mean_absolute_difference_in_changes_between_members_as_percent_of_their_mean_size": null}, "HSE06 against r²SCAN": {"on_each_member's_sign": {"agree": 3, "disagree": 0}, "on_each_pair's_order": {"agree": 2, "disagree": 0, "too_close_to_tell": 1}, "mean_difference": 14.3, "mean_absolute_difference_as_percent_of_the_mean_size": 4.6, "mean_absolute_difference_in_changes_between_members_as_percent_of_their_mean_size": null}}}, {"quantity": "the mean over a film of the size of ¹⁷O's C_Q at a hydroxyl's O at charge +2, in MHz", "methods_and_checks": ["Plane-wave PAW DFT in VASP 6.6.1, with the potentials In_d, Ga_d_GW, Zn, O and H, at 450 eV, in a periodic amorphous cell of about 72 metal atoms, made self-consistent at the one k-point (¼, ¼, ¼). Each run begins with a rough one in PBEsol, which in a charged cell gives a BRMIX warning, as it starts from neutral atoms. Every run is a single point at a structure that r²SCAN relaxed in our DFT code, in a cell that a learned potential had quenched. A defect's structure is a minimum from a search about one site. It needn't be the lowest there, nor its charge the stable one. The cell has one defect for about 100 O, and a uniform background cancels any charge. Its O are matched to the perfect film's by the least movement, which also names any vacant site, and a distance from the defect is from the nearest of that site and its H. r²SCAN and LAK are meta-GGAs, and HSE06 is a screened hybrid. A quadrupole coupling, as NMR sees it, is C_Q = eQV_zz/h, where V_zz is the largest principal value in size of the electric field gradient at the nucleus, with the atoms at rest and no spin. η is that tensor's asymmetry, from 0 to 1, and near 1 the sign of C_Q means little. Q is 2.85783 for ²H, −25.58 for ¹⁷O, 772 for ¹¹⁵In, 107 for ⁷¹Ga and 122 for ⁶⁷Zn, in mb (Pyykkö, Mol. Phys. 116, 1328, 2018), the last good to 8%. The cores are frozen, so their polarisation is left out. The atoms described are any H, any hydroxyl's O, the nearest metal to any H on metal and, where electrons are trapped, the nearby metal or pair of metals whose spheres gain most s electrons in r²SCAN. Beside an H, those must also match the metals that hold the electrons in our DFT code. If that leaves no O or no metal, the most changed one is added, which is that within 4 Å whose 1s level the defect moves most, up or down. In, Ga and Zn count as bonded to O within 2.65, 2.35 and 2.5 Å, and to H within 2.45, 2.2 and 2.25, and H to O within 1.3. Against PySCF's r²SCAN with all electrons in 11 small molecules, the gradients at In, Ga and Zn were on average 10 to 12% too small with the usual potentials, and 2 to 4% with semicore ones, which free the next s and p shells. With either they were about 4% too small at O, and 3% too large at H. In four cells of amorphous InGaZnO₄, semicore potentials raised In's by 10%, Ga's by 9% and Zn's by 4%. No value here is corrected for that. In five defects' cells with the usual potentials, a cutoff of 600 eV or four k-points moved an element's in r²SCAN by under 1% on average. No larger cell was tried, and no second code has repeated a film. Against seven measured couplings of Zn, Ga and O in crystalline oxides and hydroxides, r²SCAN's median miss was 20%, which misses our bar of 15%, LAK's 20% and HSE06's 18%. r²SCAN's were 20 to 26% too small at three Ga, 43% at the one Zn, and up to 17% too large at three O. With semicore potentials, which we tried afterwards, its median miss was 18%. We found none at In or H, or in a film. Sites with no such form, which can be most of them, give no value. Two sites that lead to one form count once, and a quantity is over those that have it in all its methods. The methods share their atoms, so they can agree on a difference that is only the sample's scatter."], "members": [{"member": "In:Ga:Zn = 1:1:0, cooled at 10 K/ps", "note": "Over 8 values, with a standard error of about 0.30. In 1, the form relaxes to another structure in HSE06.", "r²SCAN": 6.11, "LAK": 6.19, "HSE06": 6.18}, {"member": "In:Ga:Zn = 1:1:1, cooled at 10 K/ps", "note": "Over 15 values, with a standard error of about 0.24. In 2, the form leaves a lasting rearrangement of the film. In 1, the form relaxes to another structure in HSE06.", "r²SCAN": 5.52, "LAK": 5.63, "HSE06": 5.6}, {"member": "In:Ga:Zn = 1:1:2, cooled at 30 K/ps", "note": "Over 8 values, with a standard error of about 0.37. In 1, the form leaves a lasting rearrangement of the film.", "r²SCAN": 5.53, "LAK": 5.74, "HSE06": 5.59}, {"member": "In:Ga:Zn = 1:1:4, cooled at 10 K/ps", "note": "Over 6 values, with a standard error of about 0.27. In 1, the form relaxes to another structure in HSE06.", "r²SCAN": 5.59, "LAK": 5.87, "HSE06": 5.64}], "agreement": {"margin": 0.52, "all methods": {"on_each_member's_sign": {"agree": 4, "disagree": 0}, "on_each_pair's_order": {"agree": 1, "disagree": 0, "too_close_to_tell": 5}}, "LAK against r²SCAN": {"on_each_member's_sign": {"agree": 4, "disagree": 0}, "on_each_pair's_order": {"agree": 1, "disagree": 0, "too_close_to_tell": 5}, "mean_difference": 0.17, "mean_absolute_difference_as_percent_of_the_mean_size": 3.0, "mean_absolute_difference_in_changes_between_members_as_percent_of_their_mean_size": null}, "HSE06 against r²SCAN": {"on_each_member's_sign": {"agree": 4, "disagree": 0}, "on_each_pair's_order": {"agree": 2, "disagree": 0, "too_close_to_tell": 4}, "mean_difference": 0.065, "mean_absolute_difference_as_percent_of_the_mean_size": 1.1, "mean_absolute_difference_in_changes_between_members_as_percent_of_their_mean_size": null}}}, {"quantity": "the mean over a film of the size of ¹⁷O's C_Q at the most changed O within 4 Å at charge 0, in MHz", "methods_and_checks": ["Plane-wave PAW DFT in VASP 6.6.1, with the potentials In_d, Ga_d_GW, Zn, O and H, at 450 eV, in a periodic amorphous cell of about 72 metal atoms, made self-consistent at the one k-point (¼, ¼, ¼). Each run begins with a rough one in PBEsol, which in a charged cell gives a BRMIX warning, as it starts from neutral atoms. Every run is a single point at a structure that r²SCAN relaxed in our DFT code, in a cell that a learned potential had quenched. A defect's structure is a minimum from a search about one site. It needn't be the lowest there, nor its charge the stable one. The cell has one defect for about 100 O, and a uniform background cancels any charge. Its O are matched to the perfect film's by the least movement, which also names any vacant site, and a distance from the defect is from the nearest of that site and its H. r²SCAN and LAK are meta-GGAs, and HSE06 is a screened hybrid. A quadrupole coupling, as NMR sees it, is C_Q = eQV_zz/h, where V_zz is the largest principal value in size of the electric field gradient at the nucleus, with the atoms at rest and no spin. η is that tensor's asymmetry, from 0 to 1, and near 1 the sign of C_Q means little. Q is 2.85783 for ²H, −25.58 for ¹⁷O, 772 for ¹¹⁵In, 107 for ⁷¹Ga and 122 for ⁶⁷Zn, in mb (Pyykkö, Mol. Phys. 116, 1328, 2018), the last good to 8%. The cores are frozen, so their polarisation is left out. The atoms described are any H, any hydroxyl's O, the nearest metal to any H on metal and, where electrons are trapped, the nearby metal or pair of metals whose spheres gain most s electrons in r²SCAN. Beside an H, those must also match the metals that hold the electrons in our DFT code. If that leaves no O or no metal, the most changed one is added, which is that within 4 Å whose 1s level the defect moves most, up or down. In, Ga and Zn count as bonded to O within 2.65, 2.35 and 2.5 Å, and to H within 2.45, 2.2 and 2.25, and H to O within 1.3. Against PySCF's r²SCAN with all electrons in 11 small molecules, the gradients at In, Ga and Zn were on average 10 to 12% too small with the usual potentials, and 2 to 4% with semicore ones, which free the next s and p shells. With either they were about 4% too small at O, and 3% too large at H. In four cells of amorphous InGaZnO₄, semicore potentials raised In's by 10%, Ga's by 9% and Zn's by 4%. No value here is corrected for that. In five defects' cells with the usual potentials, a cutoff of 600 eV or four k-points moved an element's in r²SCAN by under 1% on average. No larger cell was tried, and no second code has repeated a film. Against seven measured couplings of Zn, Ga and O in crystalline oxides and hydroxides, r²SCAN's median miss was 20%, which misses our bar of 15%, LAK's 20% and HSE06's 18%. r²SCAN's were 20 to 26% too small at three Ga, 43% at the one Zn, and up to 17% too large at three O. With semicore potentials, which we tried afterwards, its median miss was 18%. We found none at In or H, or in a film. Sites with no such form, which can be most of them, give no value. Two sites that lead to one form count once, and a quantity is over those that have it in all its methods. The methods share their atoms, so they can agree on a difference that is only the sample's scatter."], "members": [{"member": "In:Ga:Zn = 1:1:0, cooled at 10 K/ps", "note": "Over 8 values, with a standard error of about 0.44. In 2, the form leaves a lasting rearrangement of the film.", "r²SCAN": 3.79, "LAK": 3.57, "HSE06": 3.93}, {"member": "In:Ga:Zn = 1:1:1, cooled at 10 K/ps", "note": "Over 15 values, with a standard error of about 0.28. In 6, the form leaves a lasting rearrangement of the film. In 1, the form relaxes to another structure in HSE06.", "r²SCAN": 3.97, "LAK": 3.73, "HSE06": 4.12}, {"member": "In:Ga:Zn = 1:1:2, cooled at 30 K/ps", "note": "Over 8 values, with a standard error of about 0.50. In 2, the form leaves a lasting rearrangement of the film.", "r²SCAN": 2.67, "LAK": 2.51, "HSE06": 2.77}, {"member": "In:Ga:Zn = 1:1:4, cooled at 10 K/ps", "note": "Over 6 values, with a standard error of about 0.19. In 2, the form leaves a lasting rearrangement of the film.", "r²SCAN": 2.49, "LAK": 2.38, "HSE06": 2.58}], "agreement": {"margin": 0.71, "all methods": {"on_each_member's_sign": {"agree": 4, "disagree": 0}, "on_each_pair's_order": {"agree": 4, "disagree": 0, "too_close_to_tell": 2}}, "LAK against r²SCAN": {"on_each_member's_sign": {"agree": 4, "disagree": 0}, "on_each_pair's_order": {"agree": 4, "disagree": 0, "too_close_to_tell": 2}, "mean_difference": -0.183, "mean_absolute_difference_as_percent_of_the_mean_size": 5.7, "mean_absolute_difference_in_changes_between_members_as_percent_of_their_mean_size": 8.1}, "HSE06 against r²SCAN": {"on_each_member's_sign": {"agree": 4, "disagree": 0}, "on_each_pair's_order": {"agree": 4, "disagree": 0, "too_close_to_tell": 2}, "mean_difference": 0.12, "mean_absolute_difference_as_percent_of_the_mean_size": 3.7, "mean_absolute_difference_in_changes_between_members_as_percent_of_their_mean_size": 4.0}}}, {"quantity": "the mean over a film of the size of ⁷¹Ga's C_Q at the nearest metal to an H on metal at charge +2, in MHz", "methods_and_checks": ["Plane-wave PAW DFT in VASP 6.6.1, with the potentials In_d, Ga_d_GW, Zn, O and H, at 450 eV, in a periodic amorphous cell of about 72 metal atoms, made self-consistent at the one k-point (¼, ¼, ¼). Each run begins with a rough one in PBEsol, which in a charged cell gives a BRMIX warning, as it starts from neutral atoms. Every run is a single point at a structure that r²SCAN relaxed in our DFT code, in a cell that a learned potential had quenched. A defect's structure is a minimum from a search about one site. It needn't be the lowest there, nor its charge the stable one. The cell has one defect for about 100 O, and a uniform background cancels any charge. Its O are matched to the perfect film's by the least movement, which also names any vacant site, and a distance from the defect is from the nearest of that site and its H. r²SCAN and LAK are meta-GGAs, and HSE06 is a screened hybrid. A quadrupole coupling, as NMR sees it, is C_Q = eQV_zz/h, where V_zz is the largest principal value in size of the electric field gradient at the nucleus, with the atoms at rest and no spin. η is that tensor's asymmetry, from 0 to 1, and near 1 the sign of C_Q means little. Q is 2.85783 for ²H, −25.58 for ¹⁷O, 772 for ¹¹⁵In, 107 for ⁷¹Ga and 122 for ⁶⁷Zn, in mb (Pyykkö, Mol. Phys. 116, 1328, 2018), the last good to 8%. The cores are frozen, so their polarisation is left out. The atoms described are any H, any hydroxyl's O, the nearest metal to any H on metal and, where electrons are trapped, the nearby metal or pair of metals whose spheres gain most s electrons in r²SCAN. Beside an H, those must also match the metals that hold the electrons in our DFT code. If that leaves no O or no metal, the most changed one is added, which is that within 4 Å whose 1s level the defect moves most, up or down. In, Ga and Zn count as bonded to O within 2.65, 2.35 and 2.5 Å, and to H within 2.45, 2.2 and 2.25, and H to O within 1.3. Against PySCF's r²SCAN with all electrons in 11 small molecules, the gradients at In, Ga and Zn were on average 10 to 12% too small with the usual potentials, and 2 to 4% with semicore ones, which free the next s and p shells. With either they were about 4% too small at O, and 3% too large at H. In four cells of amorphous InGaZnO₄, semicore potentials raised In's by 10%, Ga's by 9% and Zn's by 4%. No value here is corrected for that. In five defects' cells with the usual potentials, a cutoff of 600 eV or four k-points moved an element's in r²SCAN by under 1% on average. No larger cell was tried, and no second code has repeated a film. Against seven measured couplings of Zn, Ga and O in crystalline oxides and hydroxides, r²SCAN's median miss was 20%, which misses our bar of 15%, LAK's 20% and HSE06's 18%. r²SCAN's were 20 to 26% too small at three Ga, 43% at the one Zn, and up to 17% too large at three O. With semicore potentials, which we tried afterwards, its median miss was 18%. We found none at In or H, or in a film. Sites with no such form, which can be most of them, give no value. Two sites that lead to one form count once, and a quantity is over those that have it in all its methods. The methods share their atoms, so they can agree on a difference that is only the sample's scatter."], "members": [{"member": "In:Ga:Zn = 1:1:0, cooled at 10 K/ps", "note": "Over 7 values, with a standard error of about 2.4. In 1, the form relaxes to another structure in HSE06.", "r²SCAN": 18.8, "LAK": 18.8, "HSE06": 19.5}, {"member": "In:Ga:Zn = 1:1:1, cooled at 10 K/ps", "note": "Over 6 values, with a standard error of about 2.0. In 1, the form leaves a lasting rearrangement of the film.", "r²SCAN": 15.2, "LAK": 15.2, "HSE06": 15.7}], "agreement": {"margin": 3.4, "all methods": {"on_each_member's_sign": {"agree": 2, "disagree": 0}, "on_each_pair's_order": {"agree": 1, "disagree": 0}}, "LAK against r²SCAN": {"on_each_member's_sign": {"agree": 2, "disagree": 0}, "on_each_pair's_order": {"agree": 1, "disagree": 0}, "mean_difference": 0.0, "mean_absolute_difference_as_percent_of_the_mean_size": 0.0, "mean_absolute_difference_in_changes_between_members_as_percent_of_their_mean_size": 0.0}, "HSE06 against r²SCAN": {"on_each_member's_sign": {"agree": 2, "disagree": 0}, "on_each_pair's_order": {"agree": 1, "disagree": 0}, "mean_difference": 0.6, "mean_absolute_difference_as_percent_of_the_mean_size": 3.5, "mean_absolute_difference_in_changes_between_members_as_percent_of_their_mean_size": 5.6}}}, {"quantity": "the mean over a film of the size of ⁷¹Ga's C_Q at the nearest metal to an H on metal at charge 0, in MHz", "methods_and_checks": ["Plane-wave PAW DFT in VASP 6.6.1, with the potentials In_d, Ga_d_GW, Zn, O and H, at 450 eV, in a periodic amorphous cell of about 72 metal atoms, made self-consistent at the one k-point (¼, ¼, ¼). Each run begins with a rough one in PBEsol, which in a charged cell gives a BRMIX warning, as it starts from neutral atoms. Every run is a single point at a structure that r²SCAN relaxed in our DFT code, in a cell that a learned potential had quenched. A defect's structure is a minimum from a search about one site. It needn't be the lowest there, nor its charge the stable one. The cell has one defect for about 100 O, and a uniform background cancels any charge. Its O are matched to the perfect film's by the least movement, which also names any vacant site, and a distance from the defect is from the nearest of that site and its H. r²SCAN and LAK are meta-GGAs, and HSE06 is a screened hybrid. A quadrupole coupling, as NMR sees it, is C_Q = eQV_zz/h, where V_zz is the largest principal value in size of the electric field gradient at the nucleus, with the atoms at rest and no spin. η is that tensor's asymmetry, from 0 to 1, and near 1 the sign of C_Q means little. Q is 2.85783 for ²H, −25.58 for ¹⁷O, 772 for ¹¹⁵In, 107 for ⁷¹Ga and 122 for ⁶⁷Zn, in mb (Pyykkö, Mol. Phys. 116, 1328, 2018), the last good to 8%. The cores are frozen, so their polarisation is left out. The atoms described are any H, any hydroxyl's O, the nearest metal to any H on metal and, where electrons are trapped, the nearby metal or pair of metals whose spheres gain most s electrons in r²SCAN. Beside an H, those must also match the metals that hold the electrons in our DFT code. If that leaves no O or no metal, the most changed one is added, which is that within 4 Å whose 1s level the defect moves most, up or down. In, Ga and Zn count as bonded to O within 2.65, 2.35 and 2.5 Å, and to H within 2.45, 2.2 and 2.25, and H to O within 1.3. Against PySCF's r²SCAN with all electrons in 11 small molecules, the gradients at In, Ga and Zn were on average 10 to 12% too small with the usual potentials, and 2 to 4% with semicore ones, which free the next s and p shells. With either they were about 4% too small at O, and 3% too large at H. In four cells of amorphous InGaZnO₄, semicore potentials raised In's by 10%, Ga's by 9% and Zn's by 4%. No value here is corrected for that. In five defects' cells with the usual potentials, a cutoff of 600 eV or four k-points moved an element's in r²SCAN by under 1% on average. No larger cell was tried, and no second code has repeated a film. Against seven measured couplings of Zn, Ga and O in crystalline oxides and hydroxides, r²SCAN's median miss was 20%, which misses our bar of 15%, LAK's 20% and HSE06's 18%. r²SCAN's were 20 to 26% too small at three Ga, 43% at the one Zn, and up to 17% too large at three O. With semicore potentials, which we tried afterwards, its median miss was 18%. We found none at In or H, or in a film. Sites with no such form, which can be most of them, give no value. Two sites that lead to one form count once, and a quantity is over those that have it in all its methods. The methods share their atoms, so they can agree on a difference that is only the sample's scatter."], "members": [{"member": "In:Ga:Zn = 1:1:0, cooled at 10 K/ps", "note": "Over 9 values, with a standard error of about 1.9. In 3, the form leaves a lasting rearrangement of the film.", "r²SCAN": 19.7, "LAK": 19.8, "HSE06": 20.2}, {"member": "In:Ga:Zn = 1:1:1, cooled at 10 K/ps", "note": "Over 7 values, with a standard error of about 2.6. In 3, the form leaves a lasting rearrangement of the film.", "r²SCAN": 14.6, "LAK": 14.5, "HSE06": 14.9}, {"member": "In:Ga:Zn = 1:1:4, cooled at 10 K/ps", "note": "Over 4 values, with a standard error of about 2.9. In 2, the form leaves a lasting rearrangement of the film.", "r²SCAN": 11.5, "LAK": 11.4, "HSE06": 12.1}], "agreement": {"margin": 4.1, "all methods": {"on_each_member's_sign": {"agree": 3, "disagree": 0}, "on_each_pair's_order": {"agree": 2, "disagree": 0, "too_close_to_tell": 1}}, "LAK against r²SCAN": {"on_each_member's_sign": {"agree": 3, "disagree": 0}, "on_each_pair's_order": {"agree": 2, "disagree": 0, "too_close_to_tell": 1}, "mean_difference": -0.0333, "mean_absolute_difference_as_percent_of_the_mean_size": 0.7, "mean_absolute_difference_in_changes_between_members_as_percent_of_their_mean_size": 2.4}, "HSE06 against r²SCAN": {"on_each_member's_sign": {"agree": 3, "disagree": 0}, "on_each_pair's_order": {"agree": 2, "disagree": 0, "too_close_to_tell": 1}, "mean_difference": 0.467, "mean_absolute_difference_as_percent_of_the_mean_size": 3.1, "mean_absolute_difference_in_changes_between_members_as_percent_of_their_mean_size": 3.7}}}, {"quantity": "the mean over a film of the size of ⁶⁷Zn's C_Q at the nearest metal to an H on metal at charge +2, in MHz", "methods_and_checks": ["Plane-wave PAW DFT in VASP 6.6.1, with the potentials In_d, Ga_d_GW, Zn, O and H, at 450 eV, in a periodic amorphous cell of about 72 metal atoms, made self-consistent at the one k-point (¼, ¼, ¼). Each run begins with a rough one in PBEsol, which in a charged cell gives a BRMIX warning, as it starts from neutral atoms. Every run is a single point at a structure that r²SCAN relaxed in our DFT code, in a cell that a learned potential had quenched. A defect's structure is a minimum from a search about one site. It needn't be the lowest there, nor its charge the stable one. The cell has one defect for about 100 O, and a uniform background cancels any charge. Its O are matched to the perfect film's by the least movement, which also names any vacant site, and a distance from the defect is from the nearest of that site and its H. r²SCAN and LAK are meta-GGAs, and HSE06 is a screened hybrid. A quadrupole coupling, as NMR sees it, is C_Q = eQV_zz/h, where V_zz is the largest principal value in size of the electric field gradient at the nucleus, with the atoms at rest and no spin. η is that tensor's asymmetry, from 0 to 1, and near 1 the sign of C_Q means little. Q is 2.85783 for ²H, −25.58 for ¹⁷O, 772 for ¹¹⁵In, 107 for ⁷¹Ga and 122 for ⁶⁷Zn, in mb (Pyykkö, Mol. Phys. 116, 1328, 2018), the last good to 8%. The cores are frozen, so their polarisation is left out. The atoms described are any H, any hydroxyl's O, the nearest metal to any H on metal and, where electrons are trapped, the nearby metal or pair of metals whose spheres gain most s electrons in r²SCAN. Beside an H, those must also match the metals that hold the electrons in our DFT code. If that leaves no O or no metal, the most changed one is added, which is that within 4 Å whose 1s level the defect moves most, up or down. In, Ga and Zn count as bonded to O within 2.65, 2.35 and 2.5 Å, and to H within 2.45, 2.2 and 2.25, and H to O within 1.3. Against PySCF's r²SCAN with all electrons in 11 small molecules, the gradients at In, Ga and Zn were on average 10 to 12% too small with the usual potentials, and 2 to 4% with semicore ones, which free the next s and p shells. With either they were about 4% too small at O, and 3% too large at H. In four cells of amorphous InGaZnO₄, semicore potentials raised In's by 10%, Ga's by 9% and Zn's by 4%. No value here is corrected for that. In five defects' cells with the usual potentials, a cutoff of 600 eV or four k-points moved an element's in r²SCAN by under 1% on average. No larger cell was tried, and no second code has repeated a film. Against seven measured couplings of Zn, Ga and O in crystalline oxides and hydroxides, r²SCAN's median miss was 20%, which misses our bar of 15%, LAK's 20% and HSE06's 18%. r²SCAN's were 20 to 26% too small at three Ga, 43% at the one Zn, and up to 17% too large at three O. With semicore potentials, which we tried afterwards, its median miss was 18%. We found none at In or H, or in a film. Sites with no such form, which can be most of them, give no value. Two sites that lead to one form count once, and a quantity is over those that have it in all its methods. The methods share their atoms, so they can agree on a difference that is only the sample's scatter."], "members": [{"member": "In:Ga:Zn = 1:1:1, cooled at 10 K/ps", "note": "Over 5 values, with a standard error of about 2.2. In 1, the form leaves a lasting rearrangement of the film.", "r²SCAN": 18.7, "LAK": 19.0, "HSE06": 19.5}, {"member": "In:Ga:Zn = 1:1:2, cooled at 30 K/ps", "note": "Over 6 values, with a standard error of about 3.0. In 1, the form leaves a lasting rearrangement of the film.", "r²SCAN": 25.2, "LAK": 25.3, "HSE06": 26.2}], "agreement": {"margin": 4.2, "all methods": {"on_each_member's_sign": {"agree": 2, "disagree": 0}, "on_each_pair's_order": {"agree": 1, "disagree": 0}}, "LAK against r²SCAN": {"on_each_member's_sign": {"agree": 2, "disagree": 0}, "on_each_pair's_order": {"agree": 1, "disagree": 0}, "mean_difference": 0.2, "mean_absolute_difference_as_percent_of_the_mean_size": 0.9, "mean_absolute_difference_in_changes_between_members_as_percent_of_their_mean_size": 3.1}, "HSE06 against r²SCAN": {"on_each_member's_sign": {"agree": 2, "disagree": 0}, "on_each_pair's_order": {"agree": 1, "disagree": 0}, "mean_difference": 0.9, "mean_absolute_difference_as_percent_of_the_mean_size": 4.1, "mean_absolute_difference_in_changes_between_members_as_percent_of_their_mean_size": 3.1}}}, {"quantity": "the mean over a film of the size of ⁶⁷Zn's C_Q at the nearest metal to an H on metal at charge 0, in MHz", "methods_and_checks": ["Plane-wave PAW DFT in VASP 6.6.1, with the potentials In_d, Ga_d_GW, Zn, O and H, at 450 eV, in a periodic amorphous cell of about 72 metal atoms, made self-consistent at the one k-point (¼, ¼, ¼). Each run begins with a rough one in PBEsol, which in a charged cell gives a BRMIX warning, as it starts from neutral atoms. Every run is a single point at a structure that r²SCAN relaxed in our DFT code, in a cell that a learned potential had quenched. A defect's structure is a minimum from a search about one site. It needn't be the lowest there, nor its charge the stable one. The cell has one defect for about 100 O, and a uniform background cancels any charge. Its O are matched to the perfect film's by the least movement, which also names any vacant site, and a distance from the defect is from the nearest of that site and its H. r²SCAN and LAK are meta-GGAs, and HSE06 is a screened hybrid. A quadrupole coupling, as NMR sees it, is C_Q = eQV_zz/h, where V_zz is the largest principal value in size of the electric field gradient at the nucleus, with the atoms at rest and no spin. η is that tensor's asymmetry, from 0 to 1, and near 1 the sign of C_Q means little. Q is 2.85783 for ²H, −25.58 for ¹⁷O, 772 for ¹¹⁵In, 107 for ⁷¹Ga and 122 for ⁶⁷Zn, in mb (Pyykkö, Mol. Phys. 116, 1328, 2018), the last good to 8%. The cores are frozen, so their polarisation is left out. The atoms described are any H, any hydroxyl's O, the nearest metal to any H on metal and, where electrons are trapped, the nearby metal or pair of metals whose spheres gain most s electrons in r²SCAN. Beside an H, those must also match the metals that hold the electrons in our DFT code. If that leaves no O or no metal, the most changed one is added, which is that within 4 Å whose 1s level the defect moves most, up or down. In, Ga and Zn count as bonded to O within 2.65, 2.35 and 2.5 Å, and to H within 2.45, 2.2 and 2.25, and H to O within 1.3. Against PySCF's r²SCAN with all electrons in 11 small molecules, the gradients at In, Ga and Zn were on average 10 to 12% too small with the usual potentials, and 2 to 4% with semicore ones, which free the next s and p shells. With either they were about 4% too small at O, and 3% too large at H. In four cells of amorphous InGaZnO₄, semicore potentials raised In's by 10%, Ga's by 9% and Zn's by 4%. No value here is corrected for that. In five defects' cells with the usual potentials, a cutoff of 600 eV or four k-points moved an element's in r²SCAN by under 1% on average. No larger cell was tried, and no second code has repeated a film. Against seven measured couplings of Zn, Ga and O in crystalline oxides and hydroxides, r²SCAN's median miss was 20%, which misses our bar of 15%, LAK's 20% and HSE06's 18%. r²SCAN's were 20 to 26% too small at three Ga, 43% at the one Zn, and up to 17% too large at three O. With semicore potentials, which we tried afterwards, its median miss was 18%. We found none at In or H, or in a film. Sites with no such form, which can be most of them, give no value. Two sites that lead to one form count once, and a quantity is over those that have it in all its methods. The methods share their atoms, so they can agree on a difference that is only the sample's scatter."], "members": [{"member": "In:Ga:Zn = 1:1:1, cooled at 10 K/ps", "note": "Over 14 values, with a standard error of about 1.9. In 5, the form leaves a lasting rearrangement of the film. In 2, the form relaxes to another structure in HSE06.", "r²SCAN": 18.1, "LAK": 18.4, "HSE06": 18.6}, {"member": "In:Ga:Zn = 1:1:2, cooled at 30 K/ps", "note": "Over 7 values, with a standard error of about 2.8. In 1, the form leaves a lasting rearrangement of the film.", "r²SCAN": 19.6, "LAK": 19.9, "HSE06": 20.0}, {"member": "In:Ga:Zn = 1:1:4, cooled at 10 K/ps", "note": "Over 7 values, with a standard error of about 1.4. In 2, the form leaves a lasting rearrangement of the film.", "r²SCAN": 14.4, "LAK": 14.7, "HSE06": 14.9}], "agreement": {"margin": 4.0, "all methods": {"on_each_member's_sign": {"agree": 3, "disagree": 0}, "on_each_pair's_order": {"agree": 1, "disagree": 0, "too_close_to_tell": 2}}, "LAK against r²SCAN": {"on_each_member's_sign": {"agree": 3, "disagree": 0}, "on_each_pair's_order": {"agree": 1, "disagree": 0, "too_close_to_tell": 2}, "mean_difference": 0.3, "mean_absolute_difference_as_percent_of_the_mean_size": 1.7, "mean_absolute_difference_in_changes_between_members_as_percent_of_their_mean_size": null}, "HSE06 against r²SCAN": {"on_each_member's_sign": {"agree": 3, "disagree": 0}, "on_each_pair's_order": {"agree": 1, "disagree": 0, "too_close_to_tell": 2}, "mean_difference": 0.467, "mean_absolute_difference_as_percent_of_the_mean_size": 2.7, "mean_absolute_difference_in_changes_between_members_as_percent_of_their_mean_size": null}}}]}